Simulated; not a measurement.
{"formula": "GeTa2O6", "space_group": "Cc", "property": "lattice thermal conductivity", "of": {"temperature_K": 600}, "method": {"name": "the phonons' Boltzmann equation with three-phonon, four-phonon and isotope scattering, and wave-like tunnelling between branches, on forces from r²SCAN", "program": "The DFT code, phono3py 4.13 and FourPhonon 1.3, with our own scripts for the force constants", "known_error": "In our test of r²SCAN near 300 K on 7 crystals with such strongly damped phonons, it was typically a factor of 1.4 from the measured value, and mostly too low."}, "notes": ["The crystal is taken as perfectly ordered, and any mixing of its elements on one kind of site, as in a solid solution, would usually lower the conductivity, and greatly if their masses differ widely.", "The conductivity is a mean over directions, for the perfect lattice as it is at 0 K, whether or not that survives to this temperature.", "The force constants were fitted to the forces in 142 randomly displaced supercells, with Born charges found by perturbation theory with r²SCAN.", "The strongest bonds set the cubic forces' share, which says little of a loosely held atom.", "The carriers' medians are weighted by the heat that each mode carries, and that of the free path needn't be the product of the other two. These medians follow whichever modes still carry the heat, so more scattering can raise them.", "Branches are counted from the lowest at each wavevector.", "The phonons' mesh has 378 wavevectors, and a listed mode's share of the heat is that of all its equivalent wavevectors together. The modes nearest Γ also stand for the longer waves that the mesh misses, so their shares, and those of the lowest frequencies, depend on the mesh.", "Tunnelling between branches is in the conductivity, and is left out of the shares of the heat and of the medians.", "The grains' walls are taken to scatter every phonon. The values by axis within one grain have the bulk crystal's tunnelling.", "An element's sites are numbered in the order in which the structure lists them.", "Wavevectors q are in the reciprocal axes of the conventional cell.", "The values leave out spin–orbit coupling.", "The remaining notes are on the crystal's structure and ground state.", "The gap in r²SCAN is typically 20 to 30% too narrow, by our tests."], "caution": "Some of these results are doubtful; see the notes after them.", "values": {"conductivity_W_per_m_K": 3.0, "conductivity_by_axis_W_per_m_K": {"a": 2.4, "b": 2.9, "c": 3.8}, "isotopically_pure_conductivity_W_per_m_K": 3.0, "conductivity_in_100_nm_grains_W_per_m_K": 2.4, "conductivity_by_axis_within_one_100_nm_grain_W_per_m_K": {"a": 1.8, "b": 2.3, "c": 3.1}, "frequency_below_which_heat_is_carried_in_100_nm_grains_cm-1": {"50%": 60, "90%": 322}, "percent_of_heat_by_the_lowest_three_branches_in_100_nm_grains": 67, "lattice_thermal_diffusivity_mm2_per_s": 1.0, "isochoric_heat_capacity_MJ_per_m3_K": 3.03, "heat_carriers": {"median_free_path_nm": 23, "median_speed_km_per_s": 2.7, "median_lifetime_ps": 8.4, "percent_of_heat_capacity_that_carries_half_the_heat": 0.47}, "frequency_below_which_heat_is_carried_cm-1": {"50%": 50, "90%": 242}, "percent_of_heat_by_frequency_cm-1": {"0 to 50": 50, "50 to 100": 29, "100 to 150": 8, "150 to 200": 2, "200 to 250": 1, "250 to 300": 2, "300 to 350": 1, "350 to 400": 1, "400 to 450": 1, "450 to 500": 0, "over 500": 5}, "percent_of_heat_by_branch": {"1": 29, "2": 25, "3": 22, "4": 2, "5": 1, "6": 2, "7 to 54": 20}, "modes_that_carry_the_most_heat": [{"branch": 3, "at": "q = (0, 1/9, 0)", "equivalent_wavevectors": 2, "frequency_cm-1": 39, "speed_km_per_s": 5.0, "lifetime_ps": 20, "percent_of_heat": 3.9}, {"branch": 3, "at": "q = (1/3, 0, 0)", "equivalent_wavevectors": 2, "frequency_cm-1": 33, "speed_km_per_s": 4.9, "lifetime_ps": 23, "percent_of_heat": 3.5}, {"branch": 3, "at": "q = (0, 0, 1/7)", "equivalent_wavevectors": 2, "frequency_cm-1": 45, "speed_km_per_s": 5.0, "lifetime_ps": 14, "percent_of_heat": 3.3}, {"branch": 3, "at": "q = (1/3, 1/9, 0)", "equivalent_wavevectors": 4, "frequency_cm-1": 51, "speed_km_per_s": 4.6, "lifetime_ps": 10, "percent_of_heat": 2.7}, {"branch": 1, "at": "q = (1/3, 0, 0)", "equivalent_wavevectors": 2, "frequency_cm-1": 16, "speed_km_per_s": 2.4, "lifetime_ps": 70, "percent_of_heat": 2.5}, {"branch": 2, "at": "q = (1/3, 1/9, 0)", "equivalent_wavevectors": 4, "frequency_cm-1": 34, "speed_km_per_s": 3.7, "lifetime_ps": 14, "percent_of_heat": 2.5}, {"branch": 2, "at": "q = (1/3, 0, 0)", "equivalent_wavevectors": 2, "frequency_cm-1": 19, "speed_km_per_s": 2.9, "lifetime_ps": 45, "percent_of_heat": 2.3}, {"branch": 1, "at": "q = (0, 0, 1/7)", "equivalent_wavevectors": 2, "frequency_cm-1": 24, "speed_km_per_s": 2.9, "lifetime_ps": 31, "percent_of_heat": 2.3}], "heat_capacity_weighted_anharmonic_linewidth_percent_of_frequency": 5.2, "cubic_forces_at_classical_thermal_displacements_percent_of_harmonic": 20, "four_phonon_percent_of_heat_carrying_phonons_scattering": 8, "tunnelling_percent_of_conductivity": 24}, "structure": {"cell": {"a": 16.9, "b": 4.856, "c": 5.547, "beta": 90.03}, "sites": [["Ge", "4a", 0, 0.1912, 0], ["Ta", "4a", 0.1637, 0.2474, 0.3718], ["Ta", "4a", 0.3268, 0.2544, 0.0341], ["O", "4a", 0.0618, 0.0775, 0.2991], ["O", "4a", 0.1348, 0.4578, 0.6354], ["O", "4a", 0.2103, 0.0627, 0.0495], ["O", "4a", 0.2738, 0.436, 0.3448], ["O", "4a", 0.3502, 0.044, 0.7607], ["O", "4a", 0.4235, 0.4244, 0.0804]], "relaxed_in": "r²SCAN", "starting_structure": "a guess, made by putting other elements into another crystal's structure, and relaxing or resizing it with learned potentials"}, "ground_state": {"method": "r²SCAN", "program": "dft", "energy_above_hull_meV_per_atom": 18, "magnetic_order": "none"}, "notes_on_the_results": {"notes": ["The conductivity would be 7% higher without four-phonon scattering, and unchanged in the relaxation-time approximation.", "Our own correction for the longest sound waves, which phono3py's mesh samples poorly, gives 13% of the conductivity.", "Tunnelling isn't calculated again for the mean values without four-phonon scattering, with one isotope of each element and in grains, but is held at 0.73 W/(m K).", "By the fitted force constants, the lowest optical mode at Γ is 78 cm⁻¹, moving the atoms mostly along c, with 52% of its kinetic energy on Ge and 42% on Ta (38% on Ta2); and the lowest mode of the waves that double the cell, at the zone-boundary point q = (1, 0, 0), is 36 cm⁻¹, moving the atoms mostly along c, with 81% of its kinetic energy on Ta (44% on Ta2 and 37% on Ta1) and 16% on O. Under 40 cm⁻¹ the fit can be off by tens of cm⁻¹, and can hide a weak instability.", "At 600 K its phonons are strongly damped. Heat then also shifts their frequencies, which is left out, and can change the value by a third or more.", "A separate calculation of its harmonic spectrum, by frozen waves, found no imaginary mode at its own wavevectors."]}, "run_times": {"this_property": ["Drawing of randomly displaced supercells: 3 s on 4 vCPUs (AMD EPYC).", "r²SCAN single point, 136 runs: from 8 s (54 atoms, 2×2×2 k-mesh) to 35 s (90 atoms, 2×2×2 k-mesh) on 16 vCPUs, summing to 33 min.", "r²SCAN single point, 10 runs: from 21 s (54 atoms, 6 k-points) to 31 s (90 atoms, 2 k-points) on 4 vCPUs (AMD EPYC), summing to 4.2 min.", "r²SCAN DFPT permittivity and Born charges with their ground state (18 atoms, 72 k-points, further k-points of its own for the field's response): 17 s on 16 vCPUs (AMD EPYC).", "phono3py and FourPhonon, phonon Boltzmann transport with three-phonon scattering and randomly sampled four-phonon processes, after a fit of force constants to given forces (18 atoms, 378 three-phonon q-points): 10 min on 16 vCPUs (AMD EPYC).", "Together these used 12 vCPU-hours."]}}